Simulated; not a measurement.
{"formula": "MgAg6Zn3", "space_group": "P2_1/m", "property": "Bader charges", "method": {"name": "r²SCAN, with Bader's analysis of the density", "program": "our DFT code", "known_error": "In our tests on over 100 crystals, our DFT code's and VASP's mean charges of an element differed by 0.01 e in the median, and by about 0.3 e at most, in perchlorates, where our DFT code's match a calculation with all the electrons."}, "notes": ["Sites are numbered by element in the order of the structure's list, and are given only where an element's atoms differ by 0.05 e or more.", "A Bader charge is not an oxidation state: in a salt it's usually smaller, and in an alloy it also counts how the atoms share the space.", "Our own script averages the atoms' charges, and gives any maximum of the density on a bond between two like atoms of a non-metal or metalloid to those atoms.", "Electrons between the atoms, as in an electride, count as an atom's unless the density has a maximum there."], "values": {"mean_charges_e": {"Mg": 1.56, "Ag": -0.41, "Zn": 0.3}, "charges_of_unlike_sites_e": {"Ag1": -0.62, "Ag2": -0.34, "Ag3": -0.24, "Ag4": -0.7, "Ag5": -0.26, "Ag6": -0.3}, "mean_basin_volumes_Å3": {"Mg": 6.2, "Ag": 19.5, "Zn": 13.3}}, "structure": {"cell": {"a": 8.121, "b": 4.376, "c": 9.372, "beta": 100.87}, "sites": [["Mg", "2e", 0.0566, 0.25, 0.3964], ["Ag", "2e", 0.1688, 0.25, 0.7129], ["Ag", "2e", 0.3729, 0.25, 0.3037], ["Ag", "2e", 0.5405, 0.25, 0.8987], ["Ag", "2e", 0.734, 0.25, 0.4803], ["Ag", "2e", 0.8459, 0.25, 0.7857], ["Ag", "2e", 0.9423, 0.25, 0.0905], ["Zn", "2e", 0.2502, 0.25, 1.014], ["Zn", "2e", 0.4523, 0.25, 0.5996], ["Zn", "2e", 0.6535, 0.25, 0.1869]], "relaxed_in": "r²SCAN", "starting_structure": "a calculated one from the Alexandria database"}, "ground_state": {"method": "r²SCAN", "program": "our DFT code", "energy_above_hull_meV_per_atom": 18, "magnetic_order": "none"}, "run_times": {"this_property": ["Our DFT code, r²SCAN single point with Bader charges (20 atoms, 280 k-points): 35 s on 16 vCPUs (AMD EPYC)."]}}